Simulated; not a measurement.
{"reaction": "AlCl2(NHMe) → AlCl2 + NHMe", "what": "Loss of NHMe from dichloro(methylamido)aluminium as a radical, in the gas", "ligands": {"NHMe": "methylamido"}, "about": "Each species is calculated as one uncharged molecule in vacuum, in its lowest form found, whatever its form in a real solid, liquid or vapour. Molecules are chosen to fill series, and some have never been made.", "series": ["Loss of NHMe from MCl2(NHMe) as a radical, in the gas", "Loss of X from AlCl2X as a radical, in the gas", "Loss of NHMe from Al(NHMe)Z2 as a radical, in the gas"], "method": {"program": "The DFT code, in Gaussian basis sets, with all electrons and scalar relativity (X2C).", "structures": "Shapes, conformers and spins were searched with the learned potential OrbMol-v2. The lowest few of each spin were then relaxed in PBE0-D3(BJ), which also gave the harmonic vibrations. That used x2c-TZVPPall on C and H, and the energies' basis on other atoms.", "energies": "Single points on those structures, each with a search for lower electronic states, in x2c-TZVPPall (quadruple zeta from K on) with added diffuse functions, and with no counterpoise correction. Open shells are unrestricted, and so is a singlet where that lowers it. Each species has the spin that is lowest in ωB97M-V, which is the main method. ωB97M(2) is a double hybrid.", "CCSD(T)": "On restricted Hartree–Fock orbitals, in x2c-TZVPPall, plus MP2's change on going to x2c-QZVPPall with added diffuse functions. Hf to Hg instead have cc-pwCVTZ-PP and cc-pwCVQZ-PP, with core potentials. The valence is correlated, with any shells just under it, and the rest is frozen. It isn't extrapolated to a complete basis.", "thermal_terms": "An ideal gas at 1 bar, of rigid rotors with PBE0-D3(BJ)'s unscaled harmonic vibrations. The entropy of modes under about 100 cm⁻¹ is damped by Grimme's formula. Only one conformer counts, so entropies and free energies of floppy molecules are rough. All the methods share these terms, and the spin–orbit shift.", "charges_and_bond_orders": "Intrinsic charges and spin populations come from the DFT code's own form of intrinsic atomic orbitals, and bond orders are Wiberg–Mayer indices in similar orbitals.", "spin_orbit_coupling": "Only degenerate radicals' first-order lowering is counted, from their PBE0 orbitals, or for a free atom from the DFT code's built-in PBE atom."}, "check_against_measurements": "This reaction counts as unchecked, as the check had too few cases like it. On 36 measured main-group bond enthalpies (nearly all to H, halogens or alkyls, and none of them to Ga or In), ωB97M-V is off by a mean of 10 kJ/mol (3.1%), and passes the marks that were set beforehand.", "check_of_the_search": "Of 139 random reactions that were searched again, with 2.5 times the effort and other random starts, 0 of 263 species and 2 of 32 saddles came out over 4 kJ/mol lower. The largest fall in a barrier was 41 kJ/mol (13%). The reaction enthalpies moved by a mean of 0.1 kJ/mol (0.04%). That leaves out 1 whose repeat hadn't ended.", "products_less_reactants": {"enthalpy_at_298_K_kJ_per_mol": {"ωB97M-V": 420.6, "PBE0-D3(BJ)": 394.2, "r²SCAN-D4": 387.2, "ωB97M(2)": 419.3, "CCSD(T)": 419.3}, "agreement": "The 5 values agree on its sign. They span 33 kJ/mol, or 8% of ωB97M-V's.", "its_parts_kJ_per_mol": {"ωB97M-V electronic energy": 434.8, "spin–orbit shift": 0.0, "PBE0-D3(BJ) zero-point energy": -16.8, "heating to 298 K": 2.6}, "PBE0-D3(BJ)_entropy_at_298_K_J_per_mol_K": 174, "ωB97M-V_Gibbs_energy_at_1_bar_kJ_per_mol": {"298 K": 369, "500 K": 333, "700 K": 298}, "D3(BJ)_dispersion's_part_of_PBE0's_value_kJ_per_mol": 7.2}, "the_broken_bond_in_PBE0-D3(BJ)": {"ligand": "NHMe", "distances_Å": {"Al–N": 1.747}, "bond_order": 0.93, "relaxed_force_constant_N_per_m": 428, "ligand's_intrinsic_charge_e": -0.37, "ligand's_Bader_charge_e": -0.77, "electronic_energy_to_part_the_unrelaxed_fragments_kJ_per_mol": 412, "their_relaxation_afterwards_kJ_per_mol": {"the rest": -1, "the ligand": -4}}, "ceilings_on_the_rate": {"method": "A rough ceiling, as no path was searched: the equilibrium constant, times the rate at which the two products would rejoin if every collision of hard spheres 5 Å across did so, and at most kT/h. A barrier to rejoining, a change of spin or the need to line up makes the real rate lower, perhaps by powers of ten. It's the forward rate alone, in the high-pressure limit, so a small molecule at a reactor's pressure can be far slower, and a surface far faster. The rates aren't checked against measurements, and an error of 10 kJ/mol changes one 8-fold at 300 °C. The methods share their entropies, whose error can be tenfold too, and isn't in the spread.", "200 °C": {"log10_of_the_rate_per_s": {"ωB97M-V": -27.4, "PBE0-D3(BJ)": -24.5, "r²SCAN-D4": -23.7, "ωB97M(2)": -27.2, "CCSD(T)": -27.2}, "spread_across_methods_in_powers_of_ten": 3.7, "in_ωB97M-V": {"set_by": "the products' parting", "ΔH_kJ_per_mol": 419, "log10_of_the_prefactor_of_exp(−ΔH/RT)_per_s": 18.9}}, "300 °C": {"log10_of_the_rate_per_s": {"ωB97M-V": -19.3, "PBE0-D3(BJ)": -16.9, "r²SCAN-D4": -16.3, "ωB97M(2)": -19.2, "CCSD(T)": -19.2}, "spread_across_methods_in_powers_of_ten": 3.0, "in_ωB97M-V": {"set_by": "the products' parting", "ΔH_kJ_per_mol": 419, "log10_of_the_prefactor_of_exp(−ΔH/RT)_per_s": 18.8}}, "400 °C": {"log10_of_the_rate_per_s": {"ωB97M-V": -13.7, "PBE0-D3(BJ)": -11.6, "r²SCAN-D4": -11.1, "ωB97M(2)": -13.6, "CCSD(T)": -13.6}, "spread_across_methods_in_powers_of_ten": 2.6, "in_ωB97M-V": {"set_by": "the products' parting", "ΔH_kJ_per_mol": 417, "log10_of_the_prefactor_of_exp(−ΔH/RT)_per_s": 18.7}}}, "species": [{"species": "AlCl2(NHMe)", "name": "dichloro(methylamido)aluminium", "formula": "CH4AlCl2N", "spin": "singlet", "starts_relaxed": {"by the learned potential": 24, "by DFT, until clearly higher": 1}, "in_PBE0-D3(BJ)": {"bonds_to_the_centre": [{"ligand": "Cl", "count": 2, "distances_Å": {"Al–Cl": 2.082}, "bond_order": 0.94, "relaxed_force_constant_N_per_m": 268, "ligand's_intrinsic_charge_e": -0.37}, {"ligand": "NHMe", "count": 1, "distances_Å": {"Al–N": 1.747}, "bond_order": 0.93, "relaxed_force_constant_N_per_m": 428, "ligand's_intrinsic_charge_e": -0.37}], "angles_degrees": {"Cl–Al–Cl": [120], "Cl–Al–N": [120]}, "centre's_charge_e": {"intrinsic": 1.1, "Bader": 2.41}, "dipole_moment_D": 2.34, "highest_filled_level_eV": -7.31, "orbital_gap_eV": 6.4, "zero_point_energy_kJ_per_mol": 152.3, "entropy_at_298_K_J_per_mol_K": 361, "strongest_harmonic_infrared_bands_[cm⁻¹,km/mol]": [[512, 78], [614, 186], [780, 99], [1158, 111], [3022, 79]], "atoms_Å": "Al 0.000 0.000 0.000; Cl 0.482 1.061 1.725; Cl -1.432 -1.511 0.062; C 0.609 -0.229 -2.806; N 0.800 0.381 -1.505; H 1.531 -0.679 -3.186; H -0.137 -1.023 -2.738; H 0.252 0.491 -3.549; H 1.488 1.118 -1.518"}}, {"species": "AlCl2", "name": "aluminium dichloride", "formula": "AlCl2", "spin": "doublet", "⟨S²⟩_in_ωB97M-V": 0.751, "starts_relaxed": {"by the learned potential": 8, "by DFT, until clearly higher": 3}, "in_PBE0-D3(BJ)": {"bonds_to_the_centre": [{"ligand": "Cl", "count": 2, "distances_Å": {"Al–Cl": 2.101}, "bond_order": 1.0, "relaxed_force_constant_N_per_m": 241, "ligand's_intrinsic_charge_e": -0.36}], "angles_degrees": {"Cl–Al–Cl": [119]}, "centre's_charge_e": {"intrinsic": 0.72, "Bader": 1.63}, "centre's_intrinsic_spin_population": 0.83, "dipole_moment_D": 1.49, "highest_filled_level_eV": -6.72, "orbital_gap_eV": 3.38, "zero_point_energy_kJ_per_mol": 7.0, "entropy_at_298_K_J_per_mol_K": 290, "strongest_harmonic_infrared_bands_[cm⁻¹,km/mol]": [[144, 7], [456, 46], [571, 169]], "atoms_Å": "Al 0.000 0.000 0.000; Cl 0.997 0.455 -1.792; Cl 0.917 -1.303 1.369"}}, {"species": "NHMe", "name": "methylaminyl radical", "formula": "CH4N", "smiles": "C[NH]", "spin": "doublet", "⟨S²⟩_in_ωB97M-V": 0.754}], "run_times": ["search over shapes, conformers and spins, with the learned potential OrbMol-v2, 3 runs (3 to 9 atoms): 9 to 40 s each on 4 vCPUs (AMD EPYC).", "PBE0-D3(BJ) relaxations and vibrations, in the DFT code, 3 runs (3 to 9 atoms): 23 to 88 s each on 4 vCPUs (AMD EPYC).", "single points in four functionals, with PBE0's charges and bond orders, in the DFT code, 3 runs (3 to 9 atoms): 10 to 67 s each on 4 vCPUs (AMD EPYC).", "CCSD(T) in a triple-zeta basis, and MP2 in a quadruple-zeta one, in the DFT code (9 atoms): 37 s on 8 vCPUs (AMD EPYC).", "CCSD(T) in a triple-zeta basis, and MP2 in a quadruple-zeta one, in the DFT code, 2 runs (3 to 6 atoms): 8 to 11 s each on 4 vCPUs (AMD EPYC).", "PBE0-D3(BJ) single points of the two unrelaxed fragments, in the DFT code (3 atoms): 7 s on 4 vCPUs (AMD EPYC)."]}